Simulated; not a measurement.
{"title": "A matched pair for the selective deposition of Mo: MoCl₅, with PhCOOH as the inhibitor, on TiN(100) and on SiO₂", "precursor": "MoCl₅ [molybdenum pentachloride]", "inhibitor": "PhCOOH [benzoic acid]", "series": ["Selective deposition: MoCl₅ [molybdenum pentachloride], after each inhibitor, on two surfaces. The first is bare TiN(100), and the second is amorphous SiO₂ with 4.1 OH per nm²"], "method": "Plane-wave PAW DFT, on periodic slabs. Learned potentials quenched any glass and proposed the poses and paths, and r²SCAN+rVV10 refined the lowest, so it gives the structures, bond lengths and charges. The other functionals' energies are single points on those structures, with hybrids only where the slab has a gap. A lower pose or path may exist, and only a few sorts of first reaction were searched. On a layer those were up to three sorts at what is left of the surface, and one attack on the inhibitor.", "known_errors": "Such calculations failed our test of whether they predict a measured selectivity. A kinetic rule, which we fixed beforehand, turned their energies into a call of growth on one surface, on the other, or with no selectivity. It was right for 22 of 50 published cases (44%), where always saying “no selectivity” is right for 25. Of the 25 selective cases it got 6 and had 3 backwards, and it called 9 of the other 25 selective. Where all the functionals agreed it was right for 19 of 38. On 24 further cases it got 11, as does that same guess. This tests the slabs, the energies and that rule together, and says nothing of any one energy's accuracy. The simpler comparisons of rates that are given here weren't tested themselves, and neither they nor the methods' agreement should be read as a forecast of whether or where a film grows. Each surface is one small, ideal patch, which is taken to stay as it is. A rate is that of the most reactive site that was found, however scarce, so a face with few such sites can seem as reactive as one with many. Steps, grain boundaries, dirt, later reactions, the precursor's decomposition in the gas and the growth of nuclei are left out, so a ratio of first steps' rates isn't a film's selectivity. This method's transition states missed our check against measurements: r²SCAN+rVV10 put 18 of 19, mostly of small molecules on silicon and metals, lower against the gas than experiments do, and was off by 0.38 eV on average (76% of their mean size, or 3.7 decades in a rate at 250 °C), and rev-vdW-DF2 by 0.30 eV (59%). A second check judged r²SCAN+rVV10's mean errors by pass marks that we fixed beforehand. Its measurements are mostly of small molecules, and its desorptions mostly of weakly bound ones, near 200 K. The 55 free-energy barriers to desorption from metals were 22% off, mostly too high, which passes, but is no better than guessing one value for all (rev-vdW-DF2 was 30% off, mostly too low, and misses). Without Au and Ag r²SCAN+rVV10's error is 32%, which would miss. The 31 on bare oxides and graphite were 18% off, which passes (rev-vdW-DF2 was 29% off, and misses). The 20 prefactors of desorption were 1.5 decades off, mostly too high, which only just passes, but is no better than guessing one value for all. The 16 free-energy barriers to a first reaction on metals were 26% off, mostly too low, which misses (rev-vdW-DF2 was 26% off, mostly too low, and misses). The 14 free-energy barriers to a layer's decomposition on metals were 51% off, mostly too high, which misses, and is no better than guessing one value for all (rev-vdW-DF2 was 50% off, and misses). The worst was four times too high, in a perfect layer that left its fragments no free site, and 3 more layers gave no value. The 10 chances that a precursor reacts at a collision were 4.2 decades off, too high in 8, which misses, and is no better than guessing one value for all (rev-vdW-DF2 was 4.0 decades off, too high in 8, and misses). About half of those references are our estimates from the dose that saturates a face, whereas the calculation is for its best site. The 12 chances that H₂ or CH₄ reacts at a collision with a metal were 1.6 decades off, too high in 12, which passes (rev-vdW-DF2 was 1.0 decades off, too high in 10, and passes). The 43 full layers' densities were 27% off, which misses. On metals the outcome was right for 42 of 43 molecules that react on heating, and 18 of 27 that leave whole, which misses. Another 5 of its slowest cases hadn't ended. No rate was checked for a precursor of Mo, Ru or Hf, on a native oxide, or for any precursor on a layer. The SiO₂ slab isn't in its lowest form. The values here count from the slab as it was prepared, unless they say otherwise.", "definitions": "Energies are electronic ones, in eV, with no zero-point term. A binding energy, a top and a reaction energy count from the surface and the molecule apart, and are negative where they lie lower. A reaction's top is its highest saddle, or what stands in for one, and its products may lie higher still. Its barrier is that top above the whole molecule's bound state, as it's given. No barrier was searched between that state and the gas or a path's start, so the desorption barrier is taken as the binding's size. A reaction's values are those of the site where its path was followed, and its product may lie lower at another. A table of the fastest reaction's rates takes each method's own fastest at each temperature. But on a layer each reaction's way in from the gas was followed too, and gives the top where it's the harder step. A layer's loss counts from the intact layer, with any co-reactant apart. It's that of one of the better-held molecules, so a weaker one may go sooner, and the last ones later. A method that has no value for it is given r²SCAN+rVV10's in the fates. Those and the uptakes are a freshly dosed layer's, before any co-reactant. A star marks what is bound to the surface, and ·H a molecule or ligand that has taken up a hydrogen.", "rates": {"about": "Rates are by transition-state theory, from each named method's energies on r²SCAN+rVV10's structures, with a value for each temperature. The spread is the range of the methods' logarithms. rev-vdW-DF2 and optB88-vdW are close kin, so their agreement shows little. Gases are ideal, with their translation, rigid rotation, symmetry number and spin. Calculated vibrations are r²SCAN+rVV10's harmonic ones, of the whole molecule and of the surface's light atoms that it engages. A small imaginary one counts as real, and any under 50 cm⁻¹ is raised to that. Vibrations from the clean face are r²SCAN+rVV10's harmonic ones for the same sort of state without the inhibitor, so they leave out any entropy that crowding takes. Estimated vibrations come from a rule of ours, which turns a gas's rigid motions into soft vibrations and is fitted to calculated ones, so their prefactors are only typical ones. On 919 calculated states, most of them outside that fit, it misses the free energy's thermal part by 12% on average (about 13-fold in a rate at 280 °C), and by far more with bulky ligands, so it's shifted to match a like calculated state where there is one. Every site is taken to cover 0.2 nm², to match the calculated one, to ignore its neighbours and to trap each molecule that strikes it while it's empty. Desorption follows from that by detailed balance. “At once” marks a constant over kT/h, about 10¹³ s⁻¹, where this theory fails and no spread is given. A reaction's rate is how fast an unreacted site is converted for good, if that were its only reaction. A product can fall back until its by-product leaves, or until a further step uses it up, which is assumed to take a second. Only the time that a site spends unreacted is counted, so a rate can exceed that step's. A layer's group that leaves as a molecule counts as lost only once it's in the gas. An H atom that splits off an arriving molecule on a metal is assumed not to return. The rate includes the wait for a molecule, so it can't exceed the collisions, and methods that all reach that limit may still differ on the barrier. Tunnelling, other conformers and a weakly bound molecule's free gliding are left out, so the spread isn't the whole error. These are single steps on an ideal face, and not rates of growth.", "celsius": [250, 400, 550], "pressures_Pa": {"precursor": 10, "inhibitor": 100}}, "surfaces": {"TiN(100)": {"is": "bare TiN(100)", "work_function_eV": {"r²SCAN+rVV10": 2.79}}, "SiO₂": {"is": "amorphous SiO₂ with 4.1 OH per nm²", "note": "This is one patch of 1.5 nm² of one glass, whose sites differ from each other and from other patches'. It has strained small rings, and hollows about 5 Å deep.", "slab's_band_edges_from_the_vacuum_eV": {"r²SCAN+rVV10": {"highest_filled": -8.15, "lowest_empty": -1.93}, "HSE06-D3(BJ)": {"highest_filled": -9.09, "lowest_empty": -1.75}}}}, "precursor_on_the_clean_surfaces": {"TiN(100)": {"cell": "1.16 nm², 104 atoms before the gas, 3×3 k-points and 510 eV", "whole_molecule": {"held_by": "4 bonds between its Cl and the face's Ti and 1 bond between its Mo and the face's N", "shortest_distances_Å": {"its Cl to the face's Ti": 2.42, "its Mo to the face's N": 2.23}, "its_most_stretched_bond": "Mo–Cl, by 10%", "bader_charge_of_the_bound_molecule_e": -1.43, "binding_energy_eV": {"r²SCAN+rVV10": -6.57, "rev-vdW-DF2": -5.69, "optB88-vdW": -5.89, "spread": "0.88 eV (13%)"}, "vibrations": "calculated", "desorption": {"log10_prefactor_per_second_at_400_C": 18.9, "log10_rate_constant_per_second": {"r²SCAN+rVV10": [-43.1, -29.3, -20.5], "rev-vdW-DF2": [-34.6, -22.7, -15.1], "optB88-vdW": [-36.6, -24.2, -16.4], "spread": [8.5, 6.6, 5.4]}}}, "fastest_reaction_by_r²SCAN+rVV10_at_400_C": {"equation": "MoCl₅ → MoCl₄* + Cl*", "doubts": ["Some of these results are doubtful; see the notes after them."], "sort": "scission of its Mo–Cl bond", "lengths_at_its_top_Å": {"Mo–Cl, parting": 3.46}, "bader_charge_of_the_gas's_atoms_at_its_end_e": -1.78, "reaction_energy_eV": {"r²SCAN+rVV10": -6.79, "rev-vdW-DF2": -5.97, "optB88-vdW": -6.19, "spread": "0.82 eV (12%)"}, "vibrations": "calculated", "log10_prefactor_per_second_at_400_C": 12.8, "notes_on_the_results": {"doubts": ["By r²SCAN+rVV10 at 400 °C its product mostly falls back, so its rate rests on the assumed further step, and would be higher if that is quicker."]}}}, "SiO₂": {"cell": "1.45 nm², 101 atoms before the gas, 1×1 k-points and 540 eV", "whole_molecule": {"held_by": "1 bond between its Mo and the face's O and 1 hydrogen bond between its Cl and the face's H", "shortest_distances_Å": {"its Mo to the face's O": 2.28, "its Cl to the face's H": 2.11}, "bader_charge_of_the_bound_molecule_e": -0.04, "binding_energy_eV": {"r²SCAN+rVV10": -1.08, "rev-vdW-DF2": -0.9, "optB88-vdW": -1.18, "HSE06-D3(BJ)": -1.15, "spread": "0.28 eV (26%)"}, "vibrations": "calculated", "desorption": {"log10_prefactor_per_second_at_400_C": 17.6, "log10_rate_constant_per_second": {"r²SCAN+rVV10": [8.3, 10.4, 11.7], "rev-vdW-DF2": [10.0, 11.7, 12.8], "optB88-vdW": [7.4, 9.7, 11.1], "HSE06-D3(BJ)": [7.6, 9.9, 11.3], "spread": [2.6, 2.0, 1.7]}}}, "fastest_reaction_by_r²SCAN+rVV10_at_400_C": {"equation": "O–H* + MoCl₅ → O–MoCl₄* + HCl", "doubts": ["Some of these results are doubtful; see the notes after them."], "sort": "exchange of its Cl with the face's O–H", "lengths_at_its_top_Å": {"O–H, parting": 1.83, "H–Cl, forming": 1.31, "Mo–O, forming": 1.96}, "reaction_energy_with_the_by_product_in_the_gas_eV": {"r²SCAN+rVV10": -0.2, "rev-vdW-DF2": -0.15, "optB88-vdW": -0.4, "HSE06-D3(BJ)": -0.35, "spread": "0.25 eV (125%)"}, "the_same_with_the_product_settled_to_a_lower_form_which_the_rates_do_not_use_eV": {"r²SCAN+rVV10": -0.67, "rev-vdW-DF2": -0.5, "optB88-vdW": -0.65, "HSE06-D3(BJ)": -0.72, "spread": "0.22 eV (33%)"}, "desorption_barrier_of_the_by_product_eV": {"r²SCAN+rVV10": 0.34, "rev-vdW-DF2": 0.31, "optB88-vdW": 0.4, "HSE06-D3(BJ)": 0.37, "spread": "0.09 eV (26%)"}, "vibrations": "calculated", "log10_prefactor_per_second_at_400_C": 13.3, "notes_on_the_results": {"doubts": ["Another proposed path, which might be lower, came to nothing in DFT."]}}, "other_reactions": [{"equation": "MoCl₅ → MoCl₄* + Cl*", "no_result": "DFT followed it, but its top, its product or its rate was unsound, so its values are left out. As calculated it wasn't clearly faster than those that are given, though it might be."}]}}, "inhibitor_on_the_clean_surfaces": {"TiN(100)": {"cell": "1.16 nm², 104 atoms before the gas, 3×3 k-points and 540 eV", "whole_molecule": {"held_by": "2 bonds between its O and the face's Ti", "shortest_distances_Å": {"its O to the face's Ti": 2.11}, "its_most_stretched_bond": "O–C, by 5%", "bader_charge_of_the_bound_molecule_e": -0.74, "binding_energy_eV": {"r²SCAN+rVV10": -1.88, "rev-vdW-DF2": -1.44, "optB88-vdW": -1.65, "spread": "0.44 eV (23%)"}, "vibrations": "calculated", "desorption": {"log10_prefactor_per_second_at_400_C": 18.3, "log10_rate_constant_per_second": {"r²SCAN+rVV10": [0.8, 4.7, 7.2], "rev-vdW-DF2": [5.1, 8.1, 9.9], "optB88-vdW": [3.1, 6.5, 8.6], "spread": [4.3, 3.4, 2.7]}}}, "fastest_reaction_by_r²SCAN+rVV10_at_400_C": {"equation": "PhCOOH → C₇H₅O₂* + H*, by O–H scission, with the H going to the face's N", "doubts": ["Some of these results are doubtful; see the notes after them."], "sort": "scission of its O–H bond at the face's N", "lengths_at_its_top_Å": {"O–H, parting": 1.17, "H–N, forming": 1.39}, "bader_charge_of_the_gas's_atoms_at_its_end_e": -0.5, "vibrations": "calculated", "log10_prefactor_per_second_at_400_C": 12.9, "notes_on_the_results": {"doubts": ["By r²SCAN+rVV10 at 400 °C its H could return within a second, so its rate holds only if that H is carried off."]}}}, "SiO₂": {"cell": "1.45 nm², 101 atoms before the gas, 1×1 k-points and 540 eV", "whole_molecule": {"held_by": "2 hydrogen bonds between its O and the face's H and 1 hydrogen bond between its H and the face's O", "shortest_distances_Å": {"its O to the face's H": 1.66, "its H to the face's O": 1.86}, "bader_charge_of_the_bound_molecule_e": 0.05, "binding_energy_eV": {"r²SCAN+rVV10": -1.45, "rev-vdW-DF2": -1.35, "optB88-vdW": -1.63, "HSE06-D3(BJ)": -1.53, "ωB97M-V": -1.42, "spread": "0.28 eV (19%)"}, "vibrations": "calculated", "desorption": {"log10_prefactor_per_second_at_400_C": 19.0, "log10_rate_constant_per_second": {"r²SCAN+rVV10": [6.2, 9.0, 10.9], "rev-vdW-DF2": [7.1, 9.8, 11.5], "optB88-vdW": [4.5, 7.7, 9.8], "HSE06-D3(BJ)": [5.4, 8.4, 10.3], "ωB97M-V": [6.5, 9.3, 11.1], "spread": [2.6, 2.1, 1.7]}}}, "fastest_reaction_by_r²SCAN+rVV10_at_400_C": {"equation": "OH* + PhCOOH → C₇H₅O₂* + H₂O", "doubts": ["Some of these results are doubtful; see the notes after them."], "sort": "condensation of its O–H with the face's O–H group", "lengths_at_its_top_Å": {"O–H, parting": 1.06, "Si–O, parting": 1.74, "H–O, forming": 1.41, "Si–O, forming": 1.86}, "reaction_energy_with_the_by_product_in_the_gas_eV": {"r²SCAN+rVV10": -0.18, "rev-vdW-DF2": -0.12, "optB88-vdW": -0.35, "HSE06-D3(BJ)": -0.27, "ωB97M-V": -0.26, "spread": "0.23 eV (128%)"}, "the_same_with_the_product_settled_to_a_lower_form_which_the_rates_do_not_use_eV": {"r²SCAN+rVV10": -0.4, "rev-vdW-DF2": -0.37, "optB88-vdW": -0.54, "HSE06-D3(BJ)": -0.49, "ωB97M-V": -0.41, "spread": "0.17 eV (43%)"}, "desorption_barrier_of_the_by_product_eV": {"r²SCAN+rVV10": 0.69, "rev-vdW-DF2": 0.64, "optB88-vdW": 0.68, "HSE06-D3(BJ)": 0.66, "ωB97M-V": 0.63, "spread": "0.06 eV (9%)"}, "vibrations": "calculated and estimated", "log10_prefactor_per_second_at_400_C": 14.7, "notes_on_the_results": {"doubts": ["Its top has no imaginary vibration among the atoms that were moved, so it's very flat, or needs more of the face to move."]}}, "other_reactions": [{"equation": "PhCOOH → C₇H₅O₂* + H*, by O–H scission, opening one of the face's Si–O bonds", "notes_on_the_results": {"doubts": ["At 400 °C its product mostly falls back."]}}]}}, "inhibitor_layers": {"TiN(100)": {"form": "a layer of C₇H₅O₂ from PhCOOH, held by O–Ti bonds (PhCOOH → C₇H₅O₂* + ½ H₂)", "doubts": ["Some of these results are doubtful; see the notes after them."], "molecules_in_the_cell": 10, "molecules_per_nm2": 5.6, "height_Å": 7.9, "bonds_to_the_face": {"O–Ti": {"for_each_molecule": 2.0, "mean_Å": 2.05}}, "share_of_the_face_hidden_from_above": 0.98, "widest_opening_from_above_Å": 0.6, "widest_opening_with_one_missing_Å": 0.8, "energy_of_adding_the_first_eV": {"r²SCAN+rVV10": -2.67, "rev-vdW-DF2": -2.25, "optB88-vdW": -2.5, "spread": "0.42 eV (16%)"}, "loss_by_heat": {"equation": "C₇H₅O₂* → C₇H₅O* + O*", "doubts": ["An acid's layer on a metal may also decompose by C–H scission, which wasn't searched, and so may go far sooner than this.", "Some of these results are doubtful; see the notes after them."], "reaction_energy_eV": {"r²SCAN+rVV10": 2.36, "rev-vdW-DF2": 2.45, "optB88-vdW": 2.3, "spread": "0.15 eV (6%)"}, "vibrations": "calculated and estimated", "notes_on_the_results": {"doubts": ["By r²SCAN+rVV10 at 400 °C its product mostly falls back, so its rate of crossing is an upper limit on its decomposing by this path.", "In C₇H₅O₂* → C₇H₅O* + O* nothing was followed to the gas. Its products lie where the path ended, which may be far above their lowest places. So the molecule may decompose nearly as fast as it crosses that top."]}}, "notes_on_the_results": {"doubts": ["The program warned of the cell with 2 molecules (density in vacuum).", "The program warned of the cell with 3 molecules (density in vacuum).", "The program warned of the cell with 4 molecules (density in vacuum).", "The program warned of the cell with 6 molecules (density in vacuum).", "The program warned of the cell with 7 molecules (density in vacuum).", "The program warned of the cell with 8 molecules (density in vacuum).", "The program warned of the cell with 9 molecules (density in vacuum).", "The program warned of the cell with 10 molecules (density in vacuum).", "The program warned of the cell with 11 molecules (density in vacuum).", "The program warned of the layer with a hole (density in vacuum)."]}}, "SiO₂": {"form": "a layer of C₇H₅O₂ from PhCOOH, held by O–Si bonds, in place of some of the face's OH (PhCOOH + OH* → C₇H₅O₂* + H₂O)", "molecules_in_the_cell": 5, "molecules_per_nm2": 3.4, "height_Å": 4.6, "bonds_to_the_face": {"O–Si": {"for_each_molecule": 1.0, "mean_Å": 1.65}}, "hydrogen_bonds": {"the face's O–H to its O": {"for_each_molecule": 0.2, "mean_Å": 1.76}}, "share_of_the_face_hidden_from_above": 0.89, "widest_opening_from_above_Å": 1.7, "widest_opening_with_one_missing_Å": 3.8, "face's_protons_left_in_the_cell": {"O–H": 1}, "energy_of_adding_the_first_eV": {"r²SCAN+rVV10": -0.4, "rev-vdW-DF2": -0.36, "optB88-vdW": -0.54, "HSE06-D3(BJ)": -0.49, "ωB97M-V": -0.41, "spread": "0.18 eV (45%)"}, "loss_by_heat": {"equation": "C₇H₅O₂* + H* → PhCOOH", "doubts": ["Some of these results are doubtful; see the notes after them."], "reaction_energy_with_the_by_product_in_the_gas_eV": {"r²SCAN+rVV10": 1.82, "rev-vdW-DF2": 1.52, "optB88-vdW": 1.83, "HSE06-D3(BJ)": 1.83, "ωB97M-V": 1.82, "spread": "0.31 eV (17%)"}, "vibrations": "calculated and estimated", "notes_on_the_results": {"doubts": ["Its top has no imaginary vibration among the atoms that were moved, so it's very flat, or needs more of the face to move.", "The step C₇H₅O₂* + H* → PhCOOH uses up a cell's 1 remaining acidic H, so by itself it can take at most 1 of its 5 molecules, and only thins the layer.", "The layer is crowded, in that its weakest molecule gains up to 0.5 eV less than a lone one in r²SCAN+rVV10. Any one molecule's loss can relieve that, so a fast loss may only thin the layer."]}}}}, "precursor_on_a_full_layer": {"TiN(100)": {"doubts": ["Some of these results are doubtful; see the notes after them."], "whole_molecule": {"held_by": "the charge that it has traded with the surface, with no bond or hydrogen bond, going by distances", "shortest_distances_Å": {"its Cl to an inhibitor's H": 2.6}, "height_of_its_Mo_above_the_undisturbed_layer's_highest_heavy_atom_Å": 3.3, "bader_charge_of_the_bound_molecule_e": -0.84, "binding_energy_eV": {"r²SCAN+rVV10": -2.13, "rev-vdW-DF2": -1.65, "optB88-vdW": -1.91, "spread": "0.48 eV (23%)"}, "vibrations": "estimated", "desorption": {"log10_prefactor_per_second_at_400_C": 16.8, "log10_rate_constant_per_second": {"r²SCAN+rVV10": [-2.3, 2.0, 4.7], "rev-vdW-DF2": [2.3, 5.6, 7.6], "optB88-vdW": [-0.2, 3.7, 6.0], "spread": [4.6, 3.6, 2.9]}}}, "note_on_the_rates": "They take the molecule to wait as the bound ion, whose coverage isn't known. An empty site's rate, which is an upper limit, has a log10 of -30.8 at 400 °C in r²SCAN+rVV10.", "notes_on_the_results": {"doubts": ["The bound precursor is partly or wholly an ion, with no bond to the face or the layer. Such ions repel, so this binding holds only for about one to a cell, and doesn't show that they would fill the sites. No hybrid checked that transfer of charge, which semilocal functionals tend to overstate."]}}, "SiO₂": {"note": "These take the layer as given, though r²SCAN+rVV10 doesn't show it to stay at 250 or 400 or 550 °C.", "cell": "1.45 nm², with 161 atoms in the slab and its layer, 1×1 k-points and a cutoff of 540 eV", "not_searched": ["The clean face's reaction MoCl₅ → MoCl₄* + Cl* wasn't searched here."], "whole_molecule": {"held_by": "no bond or hydrogen bond, going by distances", "shortest_distances_Å": {"its Mo to an inhibitor's C": 3.22}, "height_of_its_Mo_above_the_undisturbed_layer's_highest_heavy_atom_Å": 0.3, "bader_charge_of_the_bound_molecule_e": -0.15, "binding_energy_eV": {"r²SCAN+rVV10": -0.72, "rev-vdW-DF2": -0.64, "optB88-vdW": -0.88, "HSE06-D3(BJ)": -0.84, "spread": "0.24 eV (33%)"}, "vibrations": "estimated", "desorption": {"log10_prefactor_per_second_at_400_C": 16.5, "log10_rate_constant_per_second": {"r²SCAN+rVV10": [11.0, 12.3, 13.0], "rev-vdW-DF2": [11.7, 12.8, "at once"], "optB88-vdW": [9.4, 11.0, 12.0], "HSE06-D3(BJ)": [9.8, 11.4, 12.3], "spread": [2.3, 1.8, null]}}}, "fastest_reaction_by_r²SCAN+rVV10_at_400_C": {"equation": "[C₇H₅O₂]* + MoCl₅ → Cl* + [C₇H₅O₂]MoCl₄, where the inhibitor's group is in square brackets", "sort": "an attack at the O that anchors the inhibitor, with a ligand going to the face's Si", "lengths_at_its_top_Å": {"Mo–Cl, parting": 2.51, "O–Si, parting": 2.07, "Mo–O, forming": 2.28, "Cl–Si, forming": 2.25}, "reaction_energy_with_the_by_product_in_the_gas_eV": {"r²SCAN+rVV10": -0.07, "rev-vdW-DF2": -0.14, "optB88-vdW": 0.04, "HSE06-D3(BJ)": 0.02, "spread": "0.18 eV"}, "desorption_barrier_of_the_by_product_eV": {"r²SCAN+rVV10": 0.96, "rev-vdW-DF2": 0.85, "optB88-vdW": 1.23, "HSE06-D3(BJ)": 1.07, "spread": "0.38 eV (40%)"}, "vibrations": "estimated", "log10_prefactor_per_second_at_400_C": 12.2}, "other_reactions": [{"equation": "O–H* + MoCl₅ → O–MoCl₄* + HCl", "doubts": ["Its way in between the inhibitors wasn't followed all the way from the gas, and may have a higher point."], "r²SCAN+rVV10": {"reaction_energy_with_the_by_product_in_the_gas_eV": 0.89}}]}}, "precursor_on_a_layer_with_one_molecule_missing": {"TiN(100)": {"doubts": ["Some of these results are doubtful; see the notes after them."], "not_searched": ["The products of an attack at the O that anchors the inhibitor, with a ligand going to the face's Ti didn't keep their bonds as DFT relaxed them."], "whole_molecule": {"held_by": "the charge that it has traded with the surface, with no bond or hydrogen bond, going by distances", "shortest_distances_Å": {"its Cl to an inhibitor's H": 2.7}, "height_of_its_Mo_above_the_undisturbed_layer's_highest_heavy_atom_Å": 3.2, "bader_charge_of_the_bound_molecule_e": -0.83, "binding_energy_eV": {"r²SCAN+rVV10": -2.07, "rev-vdW-DF2": -1.59, "optB88-vdW": -1.85, "spread": "0.48 eV (23%)"}, "vibrations": "estimated", "desorption": {"log10_prefactor_per_second_at_400_C": 16.8, "log10_rate_constant_per_second": {"r²SCAN+rVV10": [-1.7, 2.5, 5.1], "rev-vdW-DF2": [2.9, 6.0, 8.0], "optB88-vdW": [0.4, 4.1, 6.4], "spread": [4.6, 3.5, 2.9]}}}, "note_on_the_rates": "They take the molecule to wait as the bound ion, whose coverage isn't known.", "notes_on_the_results": {"doubts": ["The bound precursor is partly or wholly an ion, with no bond to the face or the layer. Such ions repel, so this binding holds only for about one to a cell, and doesn't show that they would fill the sites. No hybrid checked that transfer of charge, which semilocal functionals tend to overstate."]}}, "SiO₂": {"note": "These take the layer as given, though r²SCAN+rVV10 doesn't show it to stay at 250 or 400 or 550 °C.", "cell": "1.45 nm², with 149 atoms in the slab and its layer, 1×1 k-points and a cutoff of 540 eV", "not_searched": ["The clean face's reaction MoCl₅ → MoCl₄* + Cl* wasn't searched here."], "whole_molecule": {"held_by": "bonding of its Mo to an inhibitor's O", "shortest_distances_Å": {"its Mo to an inhibitor's O": 2.17}, "height_of_its_Mo_above_the_undisturbed_layer's_highest_heavy_atom_Å": -1.8, "bader_charge_of_the_bound_molecule_e": -0.08, "binding_energy_eV": {"r²SCAN+rVV10": -1.31, "rev-vdW-DF2": -1.17, "optB88-vdW": -1.49, "HSE06-D3(BJ)": -1.42, "spread": "0.32 eV (24%)"}, "vibrations": "estimated", "desorption": {"log10_prefactor_per_second_at_400_C": 18.4, "log10_rate_constant_per_second": {"r²SCAN+rVV10": [6.0, 8.8, 10.5], "rev-vdW-DF2": [7.4, 9.9, 11.4], "optB88-vdW": [4.3, 7.5, 9.4], "HSE06-D3(BJ)": [5.0, 8.0, 9.9], "spread": [3.1, 2.4, 2.0]}}}, "fastest_reaction_by_r²SCAN+rVV10_at_400_C": {"equation": "O–H* + MoCl₅ → O–MoCl₄* + HCl", "sort": "exchange of its Cl with the face's O–H", "lengths_at_its_top_Å": {"O–H, parting": 1.55, "H–Cl, forming": 1.37, "Mo–O, forming": 2.02}, "reaction_energy_with_the_by_product_in_the_gas_eV": {"r²SCAN+rVV10": 0.08, "rev-vdW-DF2": 0.22, "optB88-vdW": 0.05, "HSE06-D3(BJ)": -0.07, "spread": "0.29 eV"}, "desorption_barrier_of_the_by_product_eV": "The products lie under 0.1 eV higher apart than where the path ended, which may be a strained state.", "vibrations": "calculated and from the clean face and estimated", "log10_prefactor_per_second_at_400_C": 13.2}, "other_reactions": [{"equation": "[C₇H₅O₂]* + MoCl₅ → Cl* + [C₇H₅O₂]MoCl₄, where the inhibitor's group is in square brackets", "doubts": ["Some of these results are doubtful; see the notes after them."], "r²SCAN+rVV10": {"reaction_energy_with_the_by_product_in_the_gas_eV": 0.06}, "notes_on_the_results": {"doubts": ["The surface without what leaves was built afresh from the undisturbed layer, which gave a lower form than the search's own. No path to that form was searched."]}}]}}, "comparison": {"about": "These are calculated steps on ideal slabs, and no forecast of whether or where a film grows, even where the methods agree. A rule that we built on such steps called 22 of 50 published cases of selective deposition rightly (44%), where always saying “no selectivity” gets 25. What follows comes from the same states as the rates above. The precursor's uptake is how often an empty site gains it for at least a second. Where the bound molecule stays that long, every collision is assumed to count, less any that a calculated saddle before that state turns back. Otherwise it's the collisions times the chance of its likeliest reaction that leaves its central atom there. It has a range where a product can fall back or carry that atom off, or where the whole molecule, if it ignored its neighbours, would fill most sites but leaves within a second, as the further step that uses that state up takes a second or no time. Where r²SCAN+rVV10 has a by-product leave within that second, its calculated exit is the further step, and gives no range. By our own criterion the inhibitor stays where a lone molecule takes the layer's form within 100 s at 100 Pa, and then can't return to the gas within a second. A form that loses an H to a metal, or an acidic one to a bare metallic nitride's N or a metal's adsorbed O (whose hop to the metal is assumed), stays instead unless it's over 0.2 eV uphill in free energy, with that H adsorbed or gone as H₂ at 0.1 Pa, and always where we lack the H's energy. The layer is then taken to be complete, unless heat removes one of its molecules, or takes one over the top of a scission on a metal (other than a β hydrogen's), within a second, which may only thin it, and the precursor then has no rate. Nor has it where a form that wouldn't last crosses such a top, or loses one of two fragments other than H, sooner than it returns to the gas. Otherwise, where no form stays the surface is taken to be clean, though a few molecules may still break there, and where only another form does, whose layer wasn't calculated, the precursor has no rate. A layer is full by our own cut-off on what a further molecule gains, and a missing molecule's site is as it was before the inhibitor came. Further bonds, cross-links and reactions of a molecule's leftover ligands are left out, and only a few sorts of loss were searched. A form that has given off a by-product is assumed not to return, though on a hydroxylated oxide it might, by taking a neighbouring OH's proton.", "the_inhibitor's_fate": {"TiN(100)": {"note": "These leave out a possible way of decomposing, which wasn't searched.", "r²SCAN+rVV10": ["stays", "stays", "stays"], "rev-vdW-DF2": ["stays", "stays but may not fill its layer", "stays but may not fill its layer"], "optB88-vdW": ["stays", "stays", "stays"]}, "SiO₂": {"r²SCAN+rVV10": ["is thinned by heat", "is thinned by heat", "is thinned by heat"], "rev-vdW-DF2": ["is thinned by heat", "is thinned by heat", "is thinned by heat"], "optB88-vdW": ["is thinned by heat", "is thinned by heat", "is thinned by heat"], "HSE06-D3(BJ)": ["is thinned by heat", "is thinned by heat", "is thinned by heat"], "ωB97M-V": ["is thinned by heat", "is thinned by heat", "is thinned by heat"]}}, "log10_of_the_precursor's_uptake_on_TiN(100)_over_that_on_SiO₂": {"without the inhibitor": {"r²SCAN+rVV10": [1.0, 1.8, 2.2], "rev-vdW-DF2": [2.0, 2.5, 2.8], "optB88-vdW": [0.0, 0.4, 1.0], "spread": [2.0, 2.1, 1.8]}}, "at_400_C": {"without the inhibitor": "By r²SCAN+rVV10, on TiN(100) the precursor binds by 6.6 eV and stays, and is assumed to be taken up at every collision, which is an upper limit, as any barrier on its way in is left out. On SiO₂ the precursor is taken up by reacting (O–H* + MoCl₅ → O–MoCl₄* + HCl), at about 10^2 s⁻¹. On SiO₂ that reaction may have an easier way than the one that is given, so the rate may be too low. Its calculated uptake is at least tenfold faster on TiN(100) by r²SCAN+rVV10 and rev-vdW-DF2, but within tenfold on the two by optB88-vdW. It's over 1 s⁻¹ on both by all 3 methods."}}}